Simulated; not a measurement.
{"series": "Ions by the loss of Cl from WH2Clₙ, in the gas", "what_changes": "the number of Cl ligands, n", "about": "These values are gathered from the members' own records, and the series may have further members that aren't given here. A pair of members is compared in the methods that have both. The methods disagree on it if two put it in opposite orders, each by more than any stated margin, and it's otherwise too close to tell if one is within that margin. Signs are counted likewise. A percentage is null where the mean size is within the margin. Agreement between methods doesn't show that they're right.", "quantities": [{"quantity": "the threshold at 0 K of dissociative attachment, with the electron on what is lost, in eV", "methods_and_checks": ["A threshold is the least energy that an electron has to bring for the parts at rest, with no barrier or resonance calculated, and a negative one means that the step gives out energy. Single points in PySCF, in a triple-zeta basis with diffuse functions (quadruple zeta for CCSD(T)), on ωB97X-D3(BJ) structures, with a shared spin–orbit shift and, unless the value is vertical, zero-point energy. A member may never have been made. Each ion has the lowest form that any start reached. Other isomers weren't searched for, and may lie lower. Thresholds of attachment aren't checked against measurements."], "members": [{"member": "e⁻ + WH2Cl → WH2 + Cl⁻", "ωB97M-V": 0.93, "PBE0-D3(BJ)": 0.9, "r²SCAN-D4": 0.94, "B2GP-PLYP-D3(BJ)": 1.02, "CCSD(T)": 0.89}, {"member": "e⁻ + WH2Cl2 → WH2Cl + Cl⁻", "ωB97M-V": 0.88, "PBE0-D3(BJ)": 0.92, "r²SCAN-D4": 0.99, "B2GP-PLYP-D3(BJ)": 1.01, "CCSD(T)": 0.88}, {"member": "e⁻ + WH2Cl3 → WH2Cl2 + Cl⁻", "note": "WH2Cl3 keeps 1 imaginary mode, of up to 92i cm⁻¹, which pushing the atoms that way didn't remove.", "ωB97M-V": -0.1, "PBE0-D3(BJ)": 0.08, "r²SCAN-D4": 0.12, "B2GP-PLYP-D3(BJ)": 0.13, "CCSD(T)": 0.04}, {"member": "e⁻ + WH2Cl4 → WH2Cl3 + Cl⁻", "note": "WH2Cl3 keeps 1 imaginary mode, of up to 92i cm⁻¹, which pushing the atoms that way didn't remove.", "ωB97M-V": -1.03, "PBE0-D3(BJ)": -0.79, "r²SCAN-D4": -0.66, "B2GP-PLYP-D3(BJ)": -0.7, "CCSD(T)": -0.86}], "agreement": {"margin": 0.05, "all methods": {"on_each_member's_sign": {"agree": 3, "disagree": 1}, "on_each_pair's_order": {"agree": 5, "disagree": 0, "too_close_to_tell": 1}}, "PBE0-D3(BJ) against ωB97M-V": {"on_each_member's_sign": {"agree": 3, "disagree": 1}, "on_each_pair's_order": {"agree": 5, "disagree": 0, "too_close_to_tell": 1}, "mean_difference": 0.107, "mean_absolute_difference_as_percent_of_the_mean_size": 16.7, "mean_absolute_difference_in_changes_between_members_as_percent_of_their_mean_size": 13.8}, "r²SCAN-D4 against ωB97M-V": {"on_each_member's_sign": {"agree": 3, "disagree": 1}, "on_each_pair's_order": {"agree": 5, "disagree": 0, "too_close_to_tell": 1}, "mean_difference": 0.177, "mean_absolute_difference_as_percent_of_the_mean_size": 24.1, "mean_absolute_difference_in_changes_between_members_as_percent_of_their_mean_size": 17.3}, "B2GP-PLYP-D3(BJ) against ωB97M-V": {"on_each_member's_sign": {"agree": 3, "disagree": 1}, "on_each_pair's_order": {"agree": 5, "disagree": 0, "too_close_to_tell": 1}, "mean_difference": 0.195, "mean_absolute_difference_as_percent_of_the_mean_size": 26.5, "mean_absolute_difference_in_changes_between_members_as_percent_of_their_mean_size": 12.0}, "CCSD(T) against ωB97M-V": {"on_each_member's_sign": {"agree": 3, "disagree": 0, "too_close_to_tell": 1}, "on_each_pair's_order": {"agree": 5, "disagree": 0, "too_close_to_tell": 1}, "mean_difference": 0.0675, "mean_absolute_difference_as_percent_of_the_mean_size": 11.9, "mean_absolute_difference_in_changes_between_members_as_percent_of_their_mean_size": 11.2}}}, {"quantity": "the threshold at 0 K of dissociative ionisation, in eV", "methods_and_checks": ["A threshold is the least energy that an electron has to bring for the parts at rest, with no barrier or resonance calculated, and a negative one means that the step gives out energy. Single points in PySCF, in a triple-zeta basis with diffuse functions (quadruple zeta for CCSD(T)), on ωB97X-D3(BJ) structures, with a shared spin–orbit shift and, unless the value is vertical, zero-point energy. A member may never have been made. Each ion has the lowest form that any start reached. Other isomers weren't searched for, and may lie lower. The check that follows covers only the members that are marked as within it. On 16 measured thresholds of dissociative ionisation (of halomethanes, three hydrides and three carbonyls), ωB97M-V is off by a mean of 0.25 eV (2.1%), which passes the limit of 3% that was set beforehand, as do its trends."], "members": [{"member": "e⁻ + WH2Cl → WH2⁺ (rearranged) + Cl + 2 e⁻", "note": "WH2⁺ has 1 new H–H contact at a bonding distance (0.80 Å). So this value isn't comparable with an intact ion's.", "ωB97M-V": 12.82, "PBE0-D3(BJ)": 12.76, "r²SCAN-D4": 12.94, "B2GP-PLYP-D3(BJ)": 12.79, "CCSD(T)": 12.61}, {"member": "e⁻ + WH2Cl2 → WH2Cl⁺ + Cl + 2 e⁻", "ωB97M-V": 12.89, "PBE0-D3(BJ)": 12.87, "r²SCAN-D4": 12.98, "B2GP-PLYP-D3(BJ)": 12.89, "CCSD(T)": 12.83}, {"member": "e⁻ + WH2Cl3 → WH2Cl2⁺ + Cl + 2 e⁻", "note": "WH2Cl3 keeps 1 imaginary mode, of up to 92i cm⁻¹, which pushing the atoms that way didn't remove.", "ωB97M-V": 11.72, "PBE0-D3(BJ)": 11.79, "r²SCAN-D4": 11.8, "B2GP-PLYP-D3(BJ)": 11.72, "CCSD(T)": 11.71}, {"member": "e⁻ + WH2Cl4 → WH2Cl3⁺ + Cl + 2 e⁻", "ωB97M-V": 10.88, "PBE0-D3(BJ)": 10.93, "r²SCAN-D4": 10.98, "B2GP-PLYP-D3(BJ)": 10.91, "CCSD(T)": 10.89}], "agreement": {"margin": 0.05, "all methods": {"on_each_member's_sign": {"agree": 4, "disagree": 0}, "on_each_pair's_order": {"agree": 5, "disagree": 0, "too_close_to_tell": 1}}, "PBE0-D3(BJ) against ωB97M-V": {"on_each_member's_sign": {"agree": 4, "disagree": 0}, "on_each_pair's_order": {"agree": 6, "disagree": 0}, "mean_difference": 0.01, "mean_absolute_difference_as_percent_of_the_mean_size": 0.4, "mean_absolute_difference_in_changes_between_members_as_percent_of_their_mean_size": 6.5}, "r²SCAN-D4 against ωB97M-V": {"on_each_member's_sign": {"agree": 4, "disagree": 0}, "on_each_pair's_order": {"agree": 5, "disagree": 0, "too_close_to_tell": 1}, "mean_difference": 0.0975, "mean_absolute_difference_as_percent_of_the_mean_size": 0.8, "mean_absolute_difference_in_changes_between_members_as_percent_of_their_mean_size": 1.8}, "B2GP-PLYP-D3(BJ) against ωB97M-V": {"on_each_member's_sign": {"agree": 4, "disagree": 0}, "on_each_pair's_order": {"agree": 6, "disagree": 0}, "mean_difference": 0.0, "mean_absolute_difference_as_percent_of_the_mean_size": 0.1, "mean_absolute_difference_in_changes_between_members_as_percent_of_their_mean_size": 2.5}, "CCSD(T) against ωB97M-V": {"on_each_member's_sign": {"agree": 4, "disagree": 0}, "on_each_pair's_order": {"agree": 6, "disagree": 0}, "mean_difference": -0.0675, "mean_absolute_difference_as_percent_of_the_mean_size": 0.6, "mean_absolute_difference_in_changes_between_members_as_percent_of_their_mean_size": 10.0}}}, {"quantity": "the threshold at 0 K of dissociative attachment, with the electron on what remains, in eV", "methods_and_checks": ["A threshold is the least energy that an electron has to bring for the parts at rest, with no barrier or resonance calculated, and a negative one means that the step gives out energy. Single points in PySCF, in a triple-zeta basis with diffuse functions (quadruple zeta for CCSD(T)), on ωB97X-D3(BJ) structures, with a shared spin–orbit shift and, unless the value is vertical, zero-point energy. A member may never have been made. Each ion has the lowest form that any start reached. Other isomers weren't searched for, and may lie lower. Thresholds of attachment aren't checked against measurements."], "members": [{"member": "e⁻ + WH2Cl → WH2⁻ + Cl", "ωB97M-V": 3.78, "PBE0-D3(BJ)": 3.67, "r²SCAN-D4": 3.79, "B2GP-PLYP-D3(BJ)": 3.89, "CCSD(T)": 3.61}, {"member": "e⁻ + WH2Cl2 → WH2Cl⁻ + Cl", "ωB97M-V": 2.94, "PBE0-D3(BJ)": 2.89, "r²SCAN-D4": 3.06, "B2GP-PLYP-D3(BJ)": 3.05, "CCSD(T)": 2.8}, {"member": "e⁻ + WH2Cl3 → WH2Cl2⁻ + Cl", "note": "WH2Cl3 keeps 1 imaginary mode, of up to 92i cm⁻¹, which pushing the atoms that way didn't remove.", "ωB97M-V": 1.67, "PBE0-D3(BJ)": 1.85, "r²SCAN-D4": 2.02, "B2GP-PLYP-D3(BJ)": 1.94, "CCSD(T)": 1.73}, {"member": "e⁻ + WH2Cl4 → WH2Cl3⁻ + Cl", "ωB97M-V": 0.17, "PBE0-D3(BJ)": 0.52, "r²SCAN-D4": 0.76, "B2GP-PLYP-D3(BJ)": 0.62, "CCSD(T)": 0.37}], "agreement": {"margin": 0.05, "all methods": {"on_each_member's_sign": {"agree": 4, "disagree": 0}, "on_each_pair's_order": {"agree": 6, "disagree": 0}}, "PBE0-D3(BJ) against ωB97M-V": {"on_each_member's_sign": {"agree": 4, "disagree": 0}, "on_each_pair's_order": {"agree": 6, "disagree": 0}, "mean_difference": 0.0925, "mean_absolute_difference_as_percent_of_the_mean_size": 8.1, "mean_absolute_difference_in_changes_between_members_as_percent_of_their_mean_size": 13.3}, "r²SCAN-D4 against ωB97M-V": {"on_each_member's_sign": {"agree": 4, "disagree": 0}, "on_each_pair's_order": {"agree": 6, "disagree": 0}, "mean_difference": 0.268, "mean_absolute_difference_as_percent_of_the_mean_size": 12.5, "mean_absolute_difference_in_changes_between_members_as_percent_of_their_mean_size": 16.3}, "B2GP-PLYP-D3(BJ) against ωB97M-V": {"on_each_member's_sign": {"agree": 4, "disagree": 0}, "on_each_pair's_order": {"agree": 6, "disagree": 0}, "mean_difference": 0.235, "mean_absolute_difference_as_percent_of_the_mean_size": 11.0, "mean_absolute_difference_in_changes_between_members_as_percent_of_their_mean_size": 9.8}, "CCSD(T) against ωB97M-V": {"on_each_member's_sign": {"agree": 4, "disagree": 0}, "on_each_pair's_order": {"agree": 6, "disagree": 0}, "mean_difference": -0.0125, "mean_absolute_difference_as_percent_of_the_mean_size": 6.7, "mean_absolute_difference_in_changes_between_members_as_percent_of_their_mean_size": 10.8}}}]}